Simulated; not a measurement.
{"formula": "NbVIr2Sn2", "space_group": "Pm", "property": "Mössbauer parameters", "of": {"nucleus": "193Ir"}, "method": {"name": "r²SCAN", "program": "dft", "known_error": "These runs use's own PAW data, which differ from the ground state's."}, "notes": ["Spin–orbit coupling is left out, which can move the gradients at and beside Ir and Sn. In our tests it moved some heavy elements' by next to nothing, and Bi's in Bi₂Se₃ by over half.", "Where the asymmetry is near 1, the signs and Vzz's axis say little.", "The remaining notes are on the crystal's structure and ground state.", "In an intermetallic compound, boride, carbide or silicide of a transition metal, the gap in r²SCAN can be too wide as well as too narrow."], "structure": {"cell": {"a": 8.664, "b": 4.338, "c": 12.999, "beta": 109.47}, "sites": [["Nb", "1a", 0, 0, 0], ["Nb", "1a", 0.2509, 0, 0.4986], ["Nb", "1a", 0.5014, 0, 0.0001], ["Nb", "1b", 0.1245, 0.5, 0.7486], ["V", "1a", 0.7482, 0, 0.4967], ["V", "1b", 0.3765, 0.5, 0.25], ["V", "1b", 0.6246, 0.5, 0.7466], ["V", "1b", 0.8749, 0.5, 0.2498], ["Ir", "1a", 0.1868, 0, 0.8744], ["Ir", "1a", 0.44, 0, 0.3722], ["Ir", "1a", 0.6878, 0, 0.8715], ["Ir", "1a", 0.9345, 0, 0.3736], ["Ir", "1b", 0.0632, 0.5, 0.1283], ["Ir", "1b", 0.3166, 0.5, 0.624], ["Ir", "1b", 0.566, 0.5, 0.1274], ["Ir", "1b", 0.8081, 0.5, 0.6209], ["Sn", "1a", 0.1257, 0, 0.2512], ["Sn", "1a", 0.378, 0, 0.749], ["Sn", "1a", 0.6265, 0, 0.2502], ["Sn", "1a", 0.8701, 0, 0.7446], ["Sn", "1b", 0.2519, 0.5, 0.0032], ["Sn", "1b", 0.5015, 0.5, 0.4958], ["Sn", "1b", 0.7504, 0.5, 0.9986], ["Sn", "1b", 0.9965, 0.5, 0.4973]], "relaxed_in": "r²SCAN", "starting_structure": "a calculated one from the Open Quantum Materials Database"}, "values": {"sites": {"Ir1": {"isomer_shift_mm_per_s": 1.19, "quadrupole_splitting_mm_per_s": -0.06, "Vzz_1e21_V_per_m2": -0.41, "asymmetry": 0.24, "Vzz_axis": "along c"}, "Ir2": {"isomer_shift_mm_per_s": 1.07, "quadrupole_splitting_mm_per_s": -0.77, "Vzz_1e21_V_per_m2": -4.99, "asymmetry": 0.04, "Vzz_axis": "along its bonds to Nb and Sn"}, "Ir3": {"isomer_shift_mm_per_s": 1.02, "quadrupole_splitting_mm_per_s": -1.05, "Vzz_1e21_V_per_m2": -6.24, "asymmetry": 0.76, "Vzz_axis": "along a"}, "Ir4": {"isomer_shift_mm_per_s": 1.02, "quadrupole_splitting_mm_per_s": -0.75, "Vzz_1e21_V_per_m2": -4.89, "asymmetry": 0.07, "Vzz_axis": "along its bonds to Nb and Sn"}, "Ir5": {"isomer_shift_mm_per_s": 1.05, "quadrupole_splitting_mm_per_s": -0.94, "Vzz_1e21_V_per_m2": -5.5, "asymmetry": 0.85, "Vzz_axis": "along b"}, "Ir6": {"isomer_shift_mm_per_s": 1.16, "quadrupole_splitting_mm_per_s": 0.94, "Vzz_1e21_V_per_m2": 6.06, "asymmetry": 0.05, "Vzz_axis": "along its bonds to Sn and V"}, "Ir7": {"isomer_shift_mm_per_s": 1.09, "quadrupole_splitting_mm_per_s": -0.93, "Vzz_1e21_V_per_m2": -5.45, "asymmetry": 0.82, "Vzz_axis": "along b"}, "Ir8": {"isomer_shift_mm_per_s": 0.99, "quadrupole_splitting_mm_per_s": -0.78, "Vzz_1e21_V_per_m2": -5.05, "asymmetry": 0.09, "Vzz_axis": "along its bonds to Nb and Sn"}}, "mean_isomer_shift_mm_per_s": 1.07}, "ground_state": {"method": "r²SCAN", "program": "dft", "energy_above_hull_meV_per_atom": 30, "magnetic_order": "none"}, "notes_on_the_results": {"notes": ["The parameters are for atoms at rest. Velocities are for the γ ray of 73 keV. The splitting has the sign of eQVzz, for the ground level's tabulated quadrupole moment Q of +751 mb (Stone, IAEA, INDC(NDS)-0833, 2021). A site's number counts its element's sites in the structure's order.", "By Löwdin's projections in the DFT code, Ir3's d orbitals hold 8.05 electrons, and dxy + dx²−y² − (dxz + dyz)/2 − dz² is 0.00, with z along the axis of Vzz; Ir5's d orbitals hold 8.05 electrons, and dxy + dx²−y² − (dxz + dyz)/2 − dz² is 0.00, with z along the axis of Vzz; Ir6's d orbitals hold 8.02 electrons, and dxy + dx²−y² − (dxz + dyz)/2 − dz² is 0.00, with z along the axis of Vzz. These counts move charge from anions to cations, so they compare only between sites with like neighbours, and to about 0.03 electron. A positive imbalance makes Vzz more positive, but uneven p orbitals, which aren't counted, often outweigh it.", "The isomer shift is against Ir metal, from the density at the nucleus by a straight line that is fitted to the measured shifts of 7 sites. So few sites make the known error itself unsure, and five of them are complex ions, which we calculated in salts of our own choice."]}, "run_times": {"this_property": ["r²SCAN single point with electric field gradients (24 atoms, 100 k-points): 3.7 min on 4 vCPUs (Intel Xeon).", "r²SCAN single point (24 atoms, 100 k-points): 88 s on 16 vCPUs (Intel Xeon).", "Together these used 38 vCPU-minutes."]}}